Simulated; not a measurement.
{"formula": "Cs2GdScS4", "space_group": "P-3m1", "property": "effective masses", "method": {"name": "r²SCAN+rVV10 without spin–orbit coupling or phonons, as the bare bands' conductivity masses, averaged over each edge's carriers at 300 K", "program": "The DFT code and BoltzTraP2 26.3.1", "known_error": "We have no test on magnets, whose masses depend strongly on the functional."}, "notes": ["A carrier's mass is the harmonic mean over directions.", "The distance to the next band is the least at one k-point, among the states within 0.1 eV of the edge.", "The masses are averaged over magnetic domains.", "Spin–orbit coupling on its heavy atoms can change the masses markedly.", "The moments are held in their order, which a real crystal may have lost at 300 K. Another order, even of nearly the same energy, can halve or double a heavy mass.", "The remaining notes are on the crystal's structure and ground state.", "The gap in r²SCAN+rVV10 is typically 20 to 30% too narrow, by our tests.", "r²SCAN+rVV10 can choose the wrong magnetic order, or give one to a crystal that really has none."], "values": {"electron_mass_mₑ": 0.67, "electron_masses_by_direction_mₑ": {"in the ab plane": 0.62, "along c": 0.77}, "electron_density_of_states_mass_mₑ": 1.3, "effective_density_of_conduction_states_at_300_K_per_cm3": 3.8e+19, "distance_to_the_next_conduction_band_of_its_spin_eV": 0.01, "hole_mass_mₑ": 2.0, "hole_masses_by_direction_mₑ": {"in the ab plane": 1.9, "along c": 2.3}, "hole_density_of_states_mass_mₑ": 5.4, "effective_density_of_valence_states_at_300_K_per_cm3": 3.2e+20, "distance_to_the_next_valence_band_of_its_spin_eV": 0.0}, "structure": {"cell": {"a": 3.981, "c": 15.936}, "sites": [["Cs", "2d", "1/3", "2/3", 0.2559], ["Gd", "1a", 0, 0, 0], ["Sc", "1b", 0, 0, 0.5], ["S", "2d", "1/3", "2/3", 0.584], ["S", "2d", "1/3", "2/3", 0.9039]], "relaxed_in": "r²SCAN+rVV10", "starting_structure": "a calculated one from the Open Quantum Materials Database"}, "ground_state": {"method": "r²SCAN+rVV10", "program": "dft", "energy_above_hull_meV_per_atom": 17, "magnetic_order": "antiferromagnetic"}, "notes_on_the_results": {"notes": ["The magnetic cell is twice as large as the crystal's primitive cell. That folds the bands, so the next band can be the same one, brought from another wavevector."]}, "run_times": {"this_property": ["r²SCAN+rVV10 single point with band energies, 7 runs (16 atoms, 150 k-points, spin-polarised): from 17 s (bands at 44 k-points) to 1.7 min (bands at 320 k-points) on 16 vCPUs, summing to 6.3 min.", "BoltzTraP2, band interpolation and Boltzmann transport (16 atoms, 18 bands, 801 irreducible k-points): 29 s on 4 vCPUs (Intel Xeon).", "Together these used 1.7 vCPU-hours."]}}